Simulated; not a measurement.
{"formula": "SrGa2Sn2", "space_group": "I4/mmm", "property": "orbital make-up of the electronic states", "method": {"name": "r²SCAN, with Löwdin's projections of the states", "program": "our DFT code", "known_error": "In our tests on 61 crystals, our DFT code and VASP agreed within 0.05 eV on a centre and 1 point on a share nine times in ten, but another choice of orbitals often changes a share by 10 to 60% of itself, and typically moves a centre by 0.1 eV, or by 0.3 for an early metal's d and 0.7 for a metal's p."}, "notes": ["Our DFT code projects the states on free atoms' orbitals, made orthogonal by Löwdin's method, and our own script averages over energy, so counts and shares are approximate.", "A shell's centre is the mean energy of the middle 80% of its filled states, over all its element's atoms, and its marks are the means around their 10% and 90% points. Its count includes its share of the bonds, so a formally empty shell has one too.", "Energies are from the Fermi level, and states are counted down to −17 eV. A shell may have gaps between its marks, so its centre is a mean and needn't be a level. Weight in a distant band can pull a mark far out, and the centre too.", "Densities of states are of both spins, and are converged to about 5%, except beside narrow peaks and in dips. Those at the Fermi level are averaged over about 0.1 eV, so beside a steep edge they take in its tail.", "The rest of the states lies in shells that aren't named, such as most elements' outer s, or in no orbital, as between the atoms. Most metals' empty p shells aren't projected on, so their neighbours' counts and shares take in part of that weight.", "The empty d shell of Sr is projected on for the shares, and not for the counts.", "The d shell of Sr is wide enough to take in part of the neighbours' states, so its weight at the Fermi level can be too high.", "These states are calculated without spin–orbit coupling, which would split Sn 5p.", "The remaining notes are on the crystal's structure and ground state.", "r²SCAN puts grey tin, the reference for Sn, about 0.1 eV per atom too far below white tin, the metal (against the real difference in Mehl et al., arXiv:2010.07168). So a metal's formation energy can be about 0.1 eV too high for each Sn atom, as our fit to measured intermetallics also finds, with a wide scatter. That changes its energy above the hull only where elemental Sn is a competing phase."], "structure": {"cell": {"a": 5.026, "c": 10.267}, "sites": [["Sr", "2a", 0, 0, 0], ["Ga", "4e", 0, 0, 0.3787], ["Sn", "4d", 0, 0.5, 0.25]], "relaxed_in": "r²SCAN", "starting_structure": "a calculated one from the Alexandria database"}, "values": {"filled_shells": {"Ga 4s": {"electrons_per_atom": 1.2, "centre_eV": -6.79, "lower_mark_eV": -10.0, "upper_mark_eV": -2.5}, "Ga 4p": {"electrons_per_atom": 2.3, "centre_eV": -3.63, "lower_mark_eV": -8.4, "upper_mark_eV": -0.9}, "Sn 5s": {"electrons_per_atom": 1.5, "centre_eV": -7.1, "lower_mark_eV": -10.2, "upper_mark_eV": -2.0}, "Sn 5p": {"electrons_per_atom": 2.7, "centre_eV": -3.04, "lower_mark_eV": -7.8, "upper_mark_eV": -0.7}}, "states_at_the_fermi_level_per_eV_per_atom": 0.32, "mean_states_per_eV_per_atom_in_ranges_from_the_fermi_level": {"−1.5 to 0 eV": 0.38, "−0.3 to 0 eV": 0.33, "0 to 0.3 eV": 0.32, "0 to 1.5 eV": 0.4}, "shares_at_the_fermi_level_percent": {"Sn 5p": 41, "Ga 4p": 26, "Sr 4d": 12, "Sn 5s": 7, "Ga 4s": 7, "the rest": 6}, "states_at_the_fermi_level_per_eV_per_atom_of_its_element": {"Sr 4d": 0.2, "Ga 4s": 0.058, "Ga 4p": 0.21, "Sn 5s": 0.06, "Sn 5p": 0.33}}, "ground_state": {"method": "r²SCAN", "program": "our DFT code", "energy_above_hull_meV_per_atom": 83, "magnetic_order": "none"}, "notes_on_the_results": {"notes": ["Within 1.5 eV of the Fermi level the density of states, per eV and atom and averaged over about 0.1 eV, is highest (0.63) at the upper end of that range. Within 1.5 eV of the Fermi level it is lowest (0.31) at −0.40 eV."]}, "run_times": {"this_property": ["Our DFT code, r²SCAN single point with density of states, 2 runs (5 atoms, 8×8×8 k-mesh, 15×15×15 k-mesh for the density of states): 28 to 32 s each on 4 vCPUs (AMD EPYC).", "Of these, the runs added for the analysis of the shells (methods run: r²SCAN) used 2.1 vCPU-minutes.", "Of these, the runs added for the analysis of the Fermi level (methods run: r²SCAN) used 1.9 vCPU-minutes.", "A calculation may also rest on runs that weren't added for it."]}}